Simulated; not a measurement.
{"formula": "RbFeMo2O8", "space_group": "P-3m1", "property": "the electronic and static permittivities, Born charges and optical vibrations at Γ", "method": {"name": "the dielectric response, starting from the crystal as relaxed in r²SCAN0", "program": "our DFT code", "run_in": "r²SCAN, with PBEsol+U's ε∞", "as_run": ["A magnet's response isn't set up here in r²SCAN0, so the crystal was relaxed again in r²SCAN. Its cell is then 1.1% larger, and its gap on the k-mesh is 2.13 eV."], "in_general": "Perturbation theory gives the electronic permittivity and, except in most magnets, the Born charges. Where it can't take the ground state's functional, another stands in. Harmonic vibrations give the ions' part. Against measurements, r²SCAN's electronic permittivity was typically 5% off (HSE06's 2%), at worst 31% high or 66% low, and the top frequency 3%. Across 120 crystals, r²SCAN's static permittivity was typically 4% off below 20, and 21% above. Our DFT code gives the electrons' response and force constants. A repeat uses VASP. Our own scripts take slopes where runs give only forces or Berry phases, impose symmetry and sum rules, find the modes, and apply Gonze and Lee's formulas."}, "notes": ["A magnet's response isn't set up here in r²SCAN0, so the crystal was relaxed again in r²SCAN. Its cell is then 1.1% larger, and its gap on the k-mesh is 2.13 eV."], "caution": "Some of these results are doubtful; see the notes after them.", "values": {"electronic_permittivity": "3.72 (in PBEsol+U, on the structure from r²SCAN)", "static_permittivity": 9.7, "refractive_index": "1.93 (in PBEsol+U, on the structure from r²SCAN)", "birefringence": "0.159 (in PBEsol+U, on the structure from r²SCAN)", "lowest_optical_vibration_at_Γ_in_cm⁻¹": "-30 (in r²SCAN)", "highest_vibration_at_Γ_without_the_longitudinal_shift_in_cm⁻¹": "974 (in r²SCAN)", "highest_vibration_at_Γ_with_the_longitudinal_shift_in_cm⁻¹": 974}, "structure": {"cell": {"a": 5.666, "c": 7.462}, "sites": [["Rb", "1a", 0, 0, 0], ["Fe", "1b", 0, 0, 0.5], ["Mo", "2d", "1/3", "2/3", 0.269], ["O", "2d", "1/3", "2/3", 0.041], ["O", "6i", 0.1628, 0.8372, 0.3425]], "relaxed_in": "r²SCAN0", "starting_structure": "a calculated one from the Materials Project"}, "notes_on_the_results": {"notes": ["Our DFT code calculated the vibrations at Γ and the Born charges in r²SCAN, from the forces and the Berry phases with atoms moved, for the relaxed crystal, in its magnetic order and averaged over that order's domains. Perturbation theory here doesn't take that functional with spin, so the electronic permittivity is PBEsol+U's, on the same structure. HSE06 gave no electronic permittivity. The electrons settled in another magnetic state. So PBEsol stood in, with a U of 3.5 eV on Fe and 4.38 eV on Mo. In our tests PBEsol+U's value was 8 to 34% above HSE06's in seven magnets, so it doesn't compare well with another crystal's in HSE06.", "Electronic permittivity ε∞, with the ions held: 3.93 in the plane of a and b and 3.32 along c, with a mean of 3.72. Well below the gap and above the vibrations, the mean gives a refractive index of 1.930, and the birefringence is 0.159, with the lower index for a field along c.", "Born charges in e, as means over directions: Rb +1.28, Fe +5.41 (principal values +4.19, +6.02 and +6.02), Mo +4.40 (principal values +3.74, +4.72 and +4.72), O1 −1.33 (principal values −2.71, −0.64 and −0.64), O2 −2.14 (principal values −4.78, −0.82 and −0.81).", "Static permittivity, with the ions free and the cell held: 11.5 in the plane of a and b and 6.04 along c, with a mean of 9.67. Of the 5.95 that the ions add to the mean, 3.22 comes from the vibration at 224 cm⁻¹ (kinetic energy 76% Fe and 21% O) and 1.01 from that at 787 cm⁻¹ (79% O and 20% Mo). No mean frequency of the polar vibrations is given, since the lowest vibration came out imaginary.", "Optical vibrations at Γ, without the longitudinal shift, run from 30i to 974 cm⁻¹, and number 33. The lowest one's kinetic energy is 100% O, and the highest one's 100% O. With the field that a long polar wave brings, the polar vibrations reach 967 cm⁻¹ at most, so the highest frequency is still the 974 of one that isn't polar.", "The lowest frequency is too near zero to tell whether the crystal would distort, since for such a vibration a real one under 32 cm⁻¹ can't be told from an imaginary one.", "By site, the lowest vibration's kinetic energy is 100% O2.", "For comparison, the crystal was relaxed again and calculated wholly in PBEsol, with a U of 3.5 eV on Fe and 4.38 eV on Mo. Its volume there is 0.3% larger. That gives a mean electronic permittivity of 3.73 and a static one of 9.64, with the lowest vibration at 17 cm⁻¹."], "on_the_method": {"caveats": ["No mean frequency of the polar vibrations is given, since the lowest vibration came out imaginary.", "The lowest frequency is too near zero to tell whether the crystal would distort, since for such a vibration a real one under 32 cm⁻¹ can't be told from an imaginary one.", "Our DFT code calculated the vibrations at Γ and the Born charges in r²SCAN, from the forces and the Berry phases with atoms moved, for the relaxed crystal, in its magnetic order and averaged over that order's domains. Perturbation theory here doesn't take that functional with spin, so the electronic permittivity is PBEsol+U's, on the same structure. HSE06 gave no electronic permittivity. The electrons settled in another magnetic state. So PBEsol stood in, with a U of 3.5 eV on Fe and 4.38 eV on Mo. In our tests PBEsol+U's value was 8 to 34% above HSE06's in seven magnets, so it doesn't compare well with another crystal's in HSE06."]}}, "run_times": {"this_calculation": ["Our DFT code, r²SCAN single point (24 atoms, 24 k-points, spin-polarised): 13 s on 4 vCPUs (AMD EPYC).", "Our DFT code, r²SCAN single point (24 atoms, 108 k-points, spin-polarised): 12 s on 16 vCPUs (Intel Xeon).", "Our DFT code, r²SCAN relaxation (24 atoms, 24 k-points, spin-polarised, 5 steps): 6 s on 16 vCPUs (AMD EPYC).", "Our DFT code, r²SCAN single point with band energies, 3 runs (24 atoms, 108 k-points, spin-polarised): from 16 s (bands at 15 k-points) to 30 s (bands at 52 k-points) on 16 vCPUs, summing to 69 s.", "Our DFT code, r²SCAN finite-difference Γ-point phonons with their ground state (24 atoms, 45 k-points, spin-polarised): 32 min on 16 vCPUs (AMD EPYC).", "Our DFT code, r²SCAN single point with Berry-phase polarisation, 23 runs (24 atoms, 5×5×5 k-mesh, spin-polarised): 97 s to 4.9 min each on 16 vCPUs, summing to 60 min.", "Our DFT code, HSE06 single point (24 atoms, 12 k-points, spin-polarised): 22 s on 16 vCPUs (AMD EPYC).", "Our DFT code, HSE06 DFPT permittivity and Born charges with their ground state (24 atoms, 12 k-points, spin-polarised): 18 min on 32 vCPUs (AMD EPYC).", "Our DFT code, PBEsol+U single point (24 atoms, 24 k-points, spin-polarised): 12 s on 4 vCPUs (AMD EPYC).", "Our DFT code, PBEsol+U single point, 2 runs (24 atoms, 108 k-points, spin-polarised): 11 to 61 s each on 16 vCPUs.", "Our DFT code, PBEsol+U single point with band energies, 4 runs (24 atoms, 108 k-points, spin-polarised): from 14 s (bands at 41 k-points) to 60 s (bands at 75 k-points) on 16 vCPUs (AMD EPYC), summing to 2.2 min.", "Our DFT code, PBEsol+U DFPT permittivity and Born charges with their ground state (24 atoms, 45 k-points, 96-point k-mesh for the field's response in a reduced basis, spin-polarised): 6.7 min on 16 vCPUs (AMD EPYC).", "Our DFT code, PBEsol+U relaxation (24 atoms, 24 k-points, spin-polarised, 5 steps): 6 s on 16 vCPUs (AMD EPYC).", "Our DFT code, PBEsol+U DFPT Γ-point phonons, permittivity and Born charges with their ground state (24 atoms, 45 k-points, 96-point k-mesh for the field's response in a reduced basis, spin-polarised): 30 min on 16 vCPUs (AMD EPYC).", "Together these used 46 vCPU-hours."]}}